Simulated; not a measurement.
{"material": "Fm-3m Ca(110) on C2 Ni₅Ge₃(100)", "family": "joints between two conductors", "design": {"substrate": "Ni5Ge3", "film": "Ca", "fit": 1}, "method": "One abrupt interface between two stoichiometric slabs in vacuum, at 0 K, with the film strained to the substrate. Indices are on the axes of each space group's standard setting. Each crystal was relaxed beforehand in r²SCAN+rVV10 in VASP. The learned potential PET-MAD ranked its faces and endings, and with D3 chose the arrangement, and but for magnetic metals and some other magnets set the film's thinning and inner displacements and each slab's far face, which DFT holds as they are. r²SCAN+rVV10 in our DFT code (PAW, 480 eV, dipole correction) relaxed up to 6 Å on each side of the interface, and the same atoms of each slab alone, for up to three pairs of endings. The values are those of the pair with the highest work of separation less the cost of its two cuts, which is the potential's less what the bare slabs gain in DFT.", "check_against_measurements": {"summary": "The works were compared with published values for 30 pairs. The 6 pairs of solid elements, whose values rest on estimated surface energies, were 0.27 J/m² off (root mean square), but the 24 of a metal on a carbide, nitride or boride, mostly measured as liquid drops and then raised by 28% (the median by which the solid metals' calculated surface energies exceed their liquids' measured surface tensions), were 1.3 J/m² too high on average, and their differences hardly beat predicting none (1.15 against 1.26 J/m²). The work functions of 41 faces, nearly all of elements, were 0.31 eV off, and 0.11 eV too low on average. Works between other compounds, and the distance, are unchecked. About a fifth of the library was added after this comparison: most of its magnets, ordered alloys and semimetals, every crystal of over 24 atoms, and those with Pr, Nd or a noble gas.", "properties": {"work of separation": {"bar": "missed, with an error in a change of 1.18 J/m², against a bar of 0.45 and 1.44 for predicting no change", "least_change_taken_as_resolved": "1.45 J/m²"}, "contact potential": {"bar": "missed, with an error in a change of 0.41 eV, against a bar of 0.30 and 0.82 for predicting no change", "least_change_taken_as_resolved": "0.45 eV"}}}, "warnings": ["Nothing tests how far the two crystals would react in time, or whether this interface could be grown. Other faces, endings or oxygen contents can give very different values."], "caution": "Some of these results are doubtful; see the notes after them.", "substrate": {"formula": "Ni5Ge3", "space_group": "C2", "lattice_lengths_A": [10.693, 6.659, 6.286], "face": "(100)", "cells_in_the_ending": 1, "outer_planes_before_relaxing": "Ni₂, Ni₂Ge₂ at 0.8 Å, Ni₂ at 1.6 Å, Ni₂Ge₂ at 2.4 Å", "on_the_relaxed_bare_face": "each element's outermost atom lies at a depth of 0.0 Å for Ni and 0.3 Å for Ge", "bare_work_function_eV": 4.83}, "film": {"formula": "Ca", "space_group": "Fm-3m", "lattice_lengths_A": [5.555, 5.555, 5.555], "face": "(110)", "cells_in_the_ending": 1, "outer_planes_before_relaxing": "Ca, Ca at 2.0 Å", "note": "The lattice lengths are the unstrained crystal's, and the bare levels the strained film's.", "bare_work_function_eV": 2.95}, "fit": "6 cells of Ca(110) on 3 of Ni₅Ge₃(100), with [1-1-2] along [010], in 125.6 Å² and 180 atoms; the film is strained by −2.0% and −2.1% in the plane and +1.1% along its normal", "values": {"work_of_separation_J_per_m2": 2.61, "shortest_distance_across_A": 2.65, "contact_potential_eV": -1.89}, "standard_errors": {"work_of_separation_J_per_m2": 0.06, "contact_potential_eV": 0.01, "shortest_distance_across_A": 0.02}, "definitions": {"work_of_separation_J_per_m2": "The energy to part the interface into two relaxed slabs, with the film still strained.", "shortest_distance_across_A": "The shortest distance between an atom of the substrate and one of the film.", "contact_potential_eV": "The film's work function less the substrate's, on the bare faces that join.", "standard_errors": "Rough allowances for tied endings, a field in a slab, charge in r²SCAN's bands or a semimetal's gap on the k-mesh. They aren't statistical, and leave out the method's own error."}, "search": ["the learned potential PET-MAD, with D3's dispersion, relaxed 48 placings of 3 pairs of endings, and has a work of separation of 2.67 J/m² for this one", "Ni₅Ge₃ ends, before relaxing and in one cell of its face, in Ni₂, Ni₂Ge₂ at 0.8 Å, Ni₂ at 1.6 Å, Ni₂Ge₂ at 2.4 Å"], "other_endings": ["in the same DFT with Ni₅Ge₃ ending in Ge, Ni₂ at 0.7 Å, Ni₂Ge₂ at 1.5 Å, Ni₂ at 2.3 Å (the cut goes through a plane of Ge₂, and leaves it partly filled, with Ge), which ranks 0.05 J/m² behind: contact potential −1.91 eV and work of separation 2.49 J/m², with a bare work function of 4.86 eV for Ni₅Ge₃ and Ca–Ni nearest across (its joined cell's furthest atom, of Ca, moved 2.60 Å; less sure, for a rearranged joined cell and a slab that may have changed form)", "in the same DFT with Ni₅Ge₃ ending in Ge₂, Ni₂ at 0.7 Å, Ni₂Ge₂ at 1.5 Å, Ni₂ at 2.3 Å, which ranks 0.40 J/m² behind: contact potential −1.96 eV and work of separation 2.21 J/m², with a bare work function of 4.91 eV for Ni₅Ge₃ and Ca–Ni nearest across (its joined cell's furthest atom, of Ca, moved 1.50 Å; less sure, for a rearranged joined cell)", "another pair of endings ties with the first, in this ranking or in the potential's alone, so its values could have come first"], "bonding": "shortest distance across 2.65 Å (Ca–Ni, the film's atom first); contacts within 1.17 times their covalent radii and 0.7 Å of both atoms' shortest: Ca–Ni 30.3 per nm² at 2.65–3.48 Å, Ca–Ge 11.1 per nm² at 2.91–3.31 Å", "structure": {"cell_A": [[0.0, 6.658, 0.0], [-18.857, 0.0, 0.0], [0.0, 0.0, 38.4]], "symbols": "Ge Ge Ni Ni Ge Ge Ni Ni Ni Ni Ni Ni Ge Ge Ni Ni Ge Ge Ni Ni Ge Ge Ni Ni Ni Ni Ni Ni Ge Ge Ni Ni Ge Ge Ni Ni Ge Ge Ni Ni Ni Ni Ni Ni Ge Ge Ni Ni Ge Ge Ni Ni Ge Ge Ni Ni Ni Ni Ni Ni Ge Ge Ni Ni Ge Ge Ni Ni Ge Ge Ni Ni Ni Ni Ni Ni Ge Ge Ni Ni Ge Ge Ni Ni Ge Ge Ni Ni Ni Ni Ni Ni Ge Ge Ni Ni Ge Ge Ni Ni Ge Ge Ni Ni Ni Ni Ni Ni Ge Ge Ni Ni Ge Ge Ni Ni Ge Ge Ni Ni Ni Ni Ni Ni Ge Ge Ni Ni Ge Ge Ni Ni Ge Ge Ni Ni Ni Ni Ni Ni Ge Ge Ni Ni Ca Ca Ca Ca Ca Ca Ca Ca Ca Ca Ca Ca Ca Ca Ca Ca Ca Ca Ca Ca Ca Ca Ca Ca Ca Ca Ca Ca Ca Ca Ca Ca Ca Ca Ca Ca", "substrate_atoms": 144, "positions_from_the_learned_potential_A": [[-8.29, 2.2, 7.42], [-11.42, 0.96, 7.41], [-10.4, 3.14, 8.01], [-7.25, 0.03, 8.01], [-9.17, 5.17, 8.35], [-12.31, 4.66, 8.38], [-9.52, 0.77, 8.79], [-12.66, 2.39, 8.78], [-8.59, 3.11, 9.72], [-11.74, 0.06, 9.73], [-7.52, 5.37, 10.17], [-10.62, 4.48, 10.17], [-7.59, 1.08, 10.38], [-10.73, 2.1, 10.38], [-6.53, 3.2, 11.14], [-9.69, 0.0, 11.16], [-11.78, 5.6, 11.85], [-8.64, 4.22, 11.85], [-7.59, 6.64, 12.49], [-10.74, 3.22, 12.51], [-6.55, 2.03, 13.2], [-9.69, 1.15, 13.22], [-6.68, 4.35, 13.41], [-9.78, 5.49, 13.41], [-11.97, 6.58, 14.1], [-8.85, 3.25, 14.13], [-11.04, 2.16, 14.82], [-7.86, 1.02, 14.83], [-11.11, 4.46, 15.04], [-7.96, 5.36, 15.06], [-10.05, 6.51, 15.68], [-6.94, 3.32, 15.78], [-9.03, 2.27, 16.37], [-12.17, 0.85, 16.4], [-11.17, 3.24, 17.14], [-8.0, 6.49, 17.16], [-10.11, 5.3, 17.74], [-7.08, 4.39, 17.98], [-10.18, 0.96, 17.88], [-6.77, 2.07, 18.0], [-9.11, 3.12, 18.57], [-12.33, 6.57, 18.69], [-8.64, 5.28, 19.64], [-11.18, 4.43, 19.58], [-8.23, 0.94, 19.52], [-11.52, 2.11, 19.41], [-7.22, 3.08, 20.2], [-10.44, 0.19, 20.28], [-2.0, 2.2, 7.42], [-5.14, 0.96, 7.41], [-4.11, 3.14, 8.01], [-0.97, 0.03, 8.01], [-2.88, 5.17, 8.35], [-6.03, 4.66, 8.38], [-3.23, 0.77, 8.79], [-6.37, 2.39, 8.78], [-2.31, 3.11, 9.72], [-5.46, 0.06, 9.73], [-1.23, 5.37, 10.17], [-4.34, 4.48, 10.17], [-1.3, 1.08, 10.38], [-4.44, 2.1, 10.38], [-0.24, 3.2, 11.14], [-3.4, 0.0, 11.16], [-5.5, 5.6, 11.85], [-2.35, 4.22, 11.85], [-1.3, 6.64, 12.49], [-4.45, 3.22, 12.51], [-0.26, 2.03, 13.2], [-3.4, 1.15, 13.22], [-0.39, 4.35, 13.41], [-3.5, 5.49, 13.41], [-5.69, 6.58, 14.1], [-2.56, 3.25, 14.13], [-4.75, 2.16, 14.82], [-1.57, 1.02, 14.83], [-4.84, 4.49, 14.99], [-1.7, 5.38, 15.07], [-3.79, 6.53, 15.77], [-0.64, 3.35, 15.7], [-2.76, 2.26, 16.38], [-5.91, 0.77, 16.36], [-4.79, 3.41, 17.01], [-1.77, 6.57, 17.19], [-3.8, 5.43, 17.94], [-0.69, 4.51, 17.81], [-4.1, 1.22, 18.02], [-0.74, 2.14, 17.85], [-2.79, 3.37, 18.53], [-6.05, 6.39, 18.66], [-1.72, 5.44, 19.67], [-5.13, 4.02, 19.33], [-2.13, 1.14, 19.51], [-5.32, 1.7, 20.06], [-0.89, 3.06, 20.12], [-3.97, 6.41, 20.12], [-14.57, 2.2, 7.42], [-17.71, 0.96, 7.41], [-16.68, 3.14, 8.01], [-13.54, 0.03, 8.01], [-15.45, 5.17, 8.35], [-18.6, 4.66, 8.38], [-15.8, 0.77, 8.79], [-0.09, 2.39, 8.78], [-14.88, 3.11, 9.72], [-18.03, 0.06, 9.73], [-13.8, 5.37, 10.17], [-16.91, 4.48, 10.17], [-13.87, 1.08, 10.38], [-17.02, 2.1, 10.38], [-12.82, 3.2, 11.14], [-15.97, 0.0, 11.16], [-18.07, 5.6, 11.85], [-14.92, 4.22, 11.85], [-13.87, 6.64, 12.49], [-17.02, 3.22, 12.51], [-12.83, 2.03, 13.2], [-15.98, 1.15, 13.22], [-12.96, 4.35, 13.41], [-16.07, 5.49, 13.41], [-18.26, 6.58, 14.1], [-15.13, 3.25, 14.13], [-17.32, 2.16, 14.82], [-14.15, 1.02, 14.83], [-17.41, 4.48, 15.03], [-14.27, 5.36, 15.01], [-16.35, 6.5, 15.74], [-13.21, 3.36, 15.74], [-15.34, 2.43, 16.34], [-18.43, 0.85, 16.37], [-17.45, 3.39, 17.15], [-14.23, 6.45, 17.04], [-16.46, 5.44, 17.96], [-13.16, 4.44, 17.91], [-16.31, 1.11, 17.91], [-13.52, 2.04, 17.9], [-15.54, 3.37, 18.71], [-18.55, 0.04, 18.6], [-14.54, 5.64, 19.36], [-17.97, 4.6, 19.64], [-14.56, 1.28, 19.93], [-17.59, 2.25, 19.57], [-13.47, 3.37, 20.04], [-16.6, 0.13, 20.14], [-0.43, 4.75, 30.99], [-0.43, 1.42, 29.05], [-0.43, 4.75, 27.1], [-0.32, 1.21, 25.23], [-0.25, 3.95, 22.87], [-0.12, 0.37, 21.46], [-3.58, 0.31, 30.99], [-3.58, 3.64, 29.05], [-3.57, 0.31, 27.1], [-3.47, 3.62, 25.16], [-3.34, 0.27, 22.97], [-3.33, 3.64, 21.3], [-9.86, 4.75, 30.99], [-9.86, 1.42, 29.05], [-9.86, 4.75, 27.1], [-9.84, 1.71, 25.2], [-9.59, 5.83, 22.79], [-9.55, 2.86, 21.41], [-6.72, 2.53, 30.99], [-6.72, 5.86, 29.05], [-6.71, 2.53, 27.1], [-6.66, 5.82, 25.2], [-6.52, 2.38, 23.05], [-6.42, 5.64, 21.32], [-13.0, 0.31, 30.99], [-13.0, 3.64, 29.05], [-13.0, 0.31, 27.1], [-12.97, 3.85, 25.14], [-12.48, 2.0, 22.24], [-12.78, 5.56, 21.53], [-16.15, 2.53, 30.99], [-16.15, 5.86, 29.05], [-16.14, 2.53, 27.1], [-16.24, 5.45, 25.1], [-15.86, 1.34, 22.84], [-15.89, 4.35, 21.38]], "relaxed_positions_A": [[-8.29, 2.2, 7.42], [-11.42, 0.96, 7.41], [-10.4, 3.14, 8.01], [-7.25, 0.03, 8.01], [-9.17, 5.17, 8.35], [-12.31, 4.66, 8.38], [-9.52, 0.77, 8.79], [-12.66, 2.39, 8.78], [-8.59, 3.11, 9.72], [-11.74, 0.06, 9.73], [-7.52, 5.37, 10.17], [-10.62, 4.48, 10.17], [-7.59, 1.08, 10.38], [-10.73, 2.1, 10.38], [-6.53, 3.2, 11.14], [-9.69, 0.0, 11.16], [-11.78, 5.6, 11.85], [-8.64, 4.22, 11.85], [-7.59, 6.64, 12.49], [-10.74, 3.22, 12.51], [-6.55, 2.03, 13.2], [-9.69, 1.15, 13.22], [-6.68, 4.35, 13.41], [-9.78, 5.49, 13.41], [-11.97, 6.58, 14.1], [-8.85, 3.25, 14.13], [-11.04, 2.16, 14.82], [-7.86, 1.02, 14.83], [-11.13, 4.47, 15.03], [-7.99, 5.36, 15.04], [-10.06, 6.52, 15.68], [-6.95, 3.34, 15.75], [-9.01, 2.29, 16.39], [-12.18, 0.86, 16.41], [-11.18, 3.26, 17.13], [-8.02, 6.49, 17.13], [-10.14, 5.33, 17.77], [-7.04, 4.42, 17.96], [-10.2, 0.99, 17.88], [-6.94, 2.08, 17.93], [-9.16, 3.14, 18.6], [-12.34, 6.57, 18.67], [-8.59, 5.29, 19.59], [-11.2, 4.41, 19.58], [-8.23, 0.96, 19.61], [-11.54, 2.09, 19.47], [-7.23, 3.12, 20.15], [-10.44, 0.16, 20.25], [-2.0, 2.2, 7.42], [-5.14, 0.96, 7.41], [-4.11, 3.14, 8.01], [-0.97, 0.03, 8.01], [-2.88, 5.17, 8.35], [-6.03, 4.66, 8.38], [-3.23, 0.77, 8.79], [-6.37, 2.39, 8.78], [-2.31, 3.11, 9.72], [-5.46, 0.06, 9.73], [-1.23, 5.37, 10.17], [-4.34, 4.48, 10.17], [-1.3, 1.08, 10.38], [-4.44, 2.1, 10.38], [-0.24, 3.2, 11.14], [-3.4, 0.0, 11.16], [-5.5, 5.6, 11.85], [-2.35, 4.22, 11.85], [-1.3, 6.64, 12.49], [-4.45, 3.22, 12.51], [-0.26, 2.03, 13.2], [-3.4, 1.15, 13.22], [-0.39, 4.35, 13.41], [-3.5, 5.49, 13.41], [-5.69, 6.58, 14.1], [-2.56, 3.25, 14.13], [-4.75, 2.16, 14.82], [-1.57, 1.02, 14.83], [-4.85, 4.49, 15.01], [-1.71, 5.37, 15.06], [-3.8, 6.51, 15.76], [-0.64, 3.34, 15.7], [-2.76, 2.28, 16.39], [-5.89, 0.79, 16.37], [-4.83, 3.36, 17.03], [-1.76, 6.56, 17.16], [-3.79, 5.42, 17.95], [-0.7, 4.5, 17.82], [-4.06, 1.15, 17.99], [-0.77, 2.14, 17.87], [-2.84, 3.33, 18.56], [-6.1, 6.47, 18.68], [-1.79, 5.46, 19.61], [-5.13, 4.13, 19.35], [-2.16, 1.16, 19.57], [-5.31, 1.78, 20.02], [-0.91, 3.1, 20.13], [-4.03, 6.46, 20.13], [-14.57, 2.2, 7.42], [-17.71, 0.96, 7.41], [-16.68, 3.14, 8.01], [-13.54, 0.03, 8.01], [-15.45, 5.17, 8.35], [-18.6, 4.66, 8.38], [-15.8, 0.77, 8.79], [-0.09, 2.39, 8.78], [-14.88, 3.11, 9.72], [-18.03, 0.06, 9.73], [-13.8, 5.37, 10.17], [-16.91, 4.48, 10.17], [-13.87, 1.08, 10.38], [-17.02, 2.1, 10.38], [-12.82, 3.2, 11.14], [-15.97, 0.0, 11.16], [-18.07, 5.6, 11.85], [-14.92, 4.22, 11.85], [-13.87, 6.64, 12.49], [-17.02, 3.22, 12.51], [-12.83, 2.03, 13.2], [-15.98, 1.15, 13.22], [-12.96, 4.35, 13.41], [-16.07, 5.49, 13.41], [-18.26, 6.58, 14.1], [-15.13, 3.25, 14.13], [-17.32, 2.16, 14.82], [-14.15, 1.02, 14.83], [-17.42, 4.48, 15.03], [-14.28, 5.36, 15.02], [-16.37, 6.5, 15.74], [-13.22, 3.34, 15.75], [-15.33, 2.38, 16.38], [-18.44, 0.86, 16.39], [-17.46, 3.36, 17.12], [-14.27, 6.49, 17.04], [-16.43, 5.41, 17.94], [-13.17, 4.45, 17.91], [-16.42, 1.1, 17.91], [-13.49, 2.06, 17.93], [-15.57, 3.32, 18.72], [-18.6, 0.03, 18.62], [-14.56, 5.62, 19.35], [-17.93, 4.57, 19.57], [-14.58, 1.27, 19.97], [-17.59, 2.23, 19.69], [-13.5, 3.36, 20.05], [-16.63, 0.1, 20.13], [-0.39, 4.73, 31.03], [-0.39, 1.4, 29.09], [-0.38, 4.73, 27.15], [-0.3, 1.18, 25.25], [-0.22, 3.84, 22.84], [-0.14, 0.26, 21.46], [-3.53, 0.29, 31.03], [-3.53, 3.62, 29.09], [-3.53, 0.29, 27.15], [-3.44, 3.61, 25.18], [-3.33, 0.31, 22.92], [-3.34, 3.68, 21.34], [-9.82, 4.73, 31.03], [-9.82, 1.4, 29.09], [-9.81, 4.73, 27.15], [-9.81, 1.72, 25.22], [-9.61, 5.89, 22.75], [-9.54, 2.88, 21.43], [-6.67, 2.51, 31.03], [-6.67, 5.84, 29.09], [-6.67, 2.51, 27.15], [-6.64, 5.83, 25.19], [-6.49, 2.42, 23.0], [-6.44, 5.7, 21.36], [-12.96, 0.29, 31.03], [-12.96, 3.62, 29.09], [-12.95, 0.29, 27.15], [-12.93, 3.93, 25.18], [-12.5, 2.07, 22.31], [-12.78, 5.61, 21.51], [-16.1, 2.51, 31.03], [-16.1, 5.84, 29.09], [-16.1, 2.51, 27.15], [-16.22, 5.43, 25.17], [-15.89, 1.29, 22.82], [-15.88, 4.33, 21.42]], "largest_force_eV_per_A": 0.04}, "notes_on_the_results": {"warnings": ["The joined cell has rearranged, moving an atom of Ca in Ca by 2.0 Å, and another search could end elsewhere."]}, "run_times": ["structure search with the learned potential PET-MAD and D3 (180 atoms): 836 s on 16 vCPUs (AMD EPYC).", "r²SCAN+rVV10 relaxation of a slab in our DFT code, 6 runs (144 to 180 atoms): 348 to 2,289 s each on 16 vCPUs (Intel Xeon).", "r²SCAN+rVV10 single point of a slab in our DFT code, 3 runs (180 atoms): 290 to 462 s each on 60 vCPUs (AMD EPYC).", "r²SCAN+rVV10 single point of a slab in our DFT code, 3 runs (144 atoms): 643 to 886 s each on 16 vCPUs (Intel Xeon).", "r²SCAN+rVV10 relaxation of a slab in our DFT code (36 atoms): 238 s on 16 vCPUs (Intel Xeon).", "r²SCAN+rVV10 single point of a slab in our DFT code (36 atoms): 203 s on 16 vCPUs (Intel Xeon)."]}